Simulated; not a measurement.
{"formula": "Rb2PaNp2Se6", "space_group": "C2/m", "property": "magnetic ordering temperature, exchange couplings and magnons", "method": {"name": "r²SCAN+rVV10 fit to collinear orders' energies, with a classical Monte Carlo", "program": "The DFT code and UppASD 6.0.2", "known_error": "Our tests had too few crystals with such spins to give its error."}, "notes": ["These values belong to the calculated collinear order, which may well not be the real one, and another order would have others.", "The couplings are from the energies of collinear orders, with the relaxed crystal held. 23 runs were made, in cells of up to 22 atoms. The k-meshes have 24 to 48 points.", "The Curie–Weiss temperature is much rougher than an ordering temperature, and can have the wrong sign where couplings compete.", "The remaining notes are on the crystal's structure and ground state.", "Few compounds of Pa have been made, so a missing competing phase is likelier than usual.", "A partly filled 5f shell has several states in r²SCAN, and a calculation can end in one that is up to 0.1 eV per atom above the lowest, with another gap and another ranking of the magnetic orders.", "The ground state's moments on protactinium and neptunium are the spins alone, without the orbital moments that spin–orbit coupling brings. The real moments on protactinium and neptunium, and their order, may be quite different, or they may vanish.", "r²SCAN puts the filled 5f levels of protactinium and neptunium too high and the empty ones too low, so the real gap may be much wider than r²SCAN's.", "With spin–orbit coupling a gap in r²SCAN+rVV10 is usually too narrow, so it needn't be nearer the real one than the gap without.", "r²SCAN+rVV10 can choose the wrong magnetic order, or give one to a crystal that really has none."], "caution": "Some of these results are doubtful; see the notes after them.", "structure": {"cell": {"a": 7.392, "b": 12.756, "c": 8.399, "beta": 107.14}, "sites": [["Rb", "4g", 0, 0.1687, 0], ["Pa", "2c", 0, 0, 0.5], ["Np", "4h", 0, 0.3336, 0.5], ["Se", "4i", 0.2571, 0, 0.3028], ["Se", "8j", 0.2296, 0.1635, 0.6972]], "relaxed_in": "r²SCAN+rVV10", "starting_structure": "a calculated one from the Alexandria database"}, "values": {"curie_temperature_K": null}, "ground_state": {"method": "r²SCAN+rVV10", "program": "dft", "energy_above_hull_meV_per_atom": 15, "magnetic_order": "ferromagnetic", "kind_of_order_is_decided_in_this_method": false}, "notes_on_the_results": {"notes": ["The fit is too poor for any of the figures below to be given as a value. Such a misfit comes from couplings of more than two spins, from orbitals that are filled differently in different orders, or from longer couplings than could be fitted.", "They are fitted to E = −Σ J e·e over pairs of unit vectors, so a positive J favours parallel spins. There are 8 couplings, out to 8.4 Å, which take in those of longer bonds. Of the couplings, 6 are too small to tell from none, and taken as none. The fit has no separate term for 4 bonds within that reach, the shortest at 7.39 Å, so their couplings are either missing or taken in by others. The fit misses the energies by 12 meV per spin, where those energies span 68 meV per spin. The spins are Pa 1.0 and Np 4.0 μB, by the orders' net moments. Spin–orbit coupling is left out, and the functional describes the f moments of Np and Pa badly, so what follows may be far from the truth.", "The chief couplings in meV, each with the first atom's number of such neighbours: Pa–Pa −17.8 (4 at 7.37 Å); Np–Np +10.3 (4 at 7.37 Å).", "All of one atom's couplings add up to: Pa −71.3, Np +41.4 meV.", "Cooled in UppASD, the model ends in a spiral or canted state, 24 meV per spin below this order. That gain is 92.6% of the cooled state's energy. In that state the Pa–Pa pairs at 7.37 Å that are parallel in this order have a mean cosine of −1.00. The gain is under twice what the fit misses its own energies by, so it doesn't show which state is really lower.", "In a classical Monte Carlo (UppASD) the cooled state orders at 71 K, against 276 K in mean field. That state isn't the collinear order that was calculated. In one direction its order has next to no stiffness, since its layers or chains are hardly coupled or since couplings cancel, and a lone layer or chain of such spins never quite orders. So the Monte Carlo's figure is only an estimate: the temperature at which the order spreads across the finite sample that was simulated, or across one of its layers. Whether and where the real crystal orders would depend on its anisotropy and on quantum fluctuations, which are left out. The Curie–Weiss temperature is +147 K for these classical spins.", "With the same couplings, quantum spins that all had one S would have mean-field and Curie–Weiss temperatures (S + 1)/S times as large as these classical ones. But the model's moments differ in size, and if the real spins do too, no such factor holds.", "The remaining notes are on the crystal's structure and ground state.", "The magnetic order is undecided, since the lowest states are too close to rank with confidence.", "The gap depends on the order: in r²SCAN+rVV10 and on the same k-points, another state, with opposed spins and no net moment, has a gap that is 0.05 eV wider."]}, "run_times": {"this_property": ["r²SCAN+rVV10 single point, 23 runs (spin-polarised): from 66 s (11 atoms, 48 k-points) to 37 min (22 atoms, 32 k-points) on 16 vCPUs (Intel Xeon), summing to 4.6 h.", "UppASD, classical Heisenberg Monte Carlo temperature scan with the model's ground state (3 spins and 6 couplings per cell, supercells of some thousands of spins): 43 s on 16 vCPUs (AMD EPYC).", "Together these used 73 vCPU-hours."]}}